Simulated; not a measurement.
{"formula": "Mg3WO6", "space_group": "Pa-3", "property": "relaxed structure and formation energy", "method": {"name": "r²SCAN", "program": "dft", "known_error": "On oxides and halides in our tests, it missed measured formation enthalpies by 0.07 eV per atom and volumes by 1% on average. Its competing phases and elements may have used any of our builds. Put on one zero, their energies agreed within 0.13 meV per atom in nine of ten, but about one magnetic run in fifty ended in another state."}, "notes": ["A learned potential took the relaxation's first steps, and DFT finished it. No distortion of lower symmetry was looked for, except any that an order of spins or orbitals brings, so the crystal may be unstable against one.", "The values with spin–orbit coupling rest on a further run, with no atom moved. All the others leave it out.", "The hull is built from a list of measured and predicted phases of these elements, in the same method. Most of those were relaxed by a learned potential and then loosely by DFT, which in a few left the potential's cell as it was.", "In our tests the cohesive energies of 22 transition metals missed by 0.4 eV per atom on average, and a compound carries its elements' errors in proportion.", "A label such as O1 counts that element's sites, in the structure's order.", "The formation energy is relative to hcp Mg, bcc W and O₂ molecules.", "The relaxed crystal is itself among the listed phases, one from the Materials Project.", "In a wide-gap oxide of Ti, V, Nb, Ta, Mo or W, the gap in r²SCAN is typically 0 to 15% below the measured edge of absorption, by our tests.", "With spin–orbit coupling a gap in r²SCAN is usually too narrow, so it needn't be nearer the real one than the gap without."], "caution": "Some of these results are doubtful; see the notes after them.", "structure": {"cell": {"a": 9.819}, "sites": [["Mg", "24d", 0.0939, 0.2477, 0.3692], ["W", "8c", 0.379, 0.379, 0.379], ["O", "24d", 0.0435, 0.192, 0.5633], ["O", "24d", 0.0912, 0.7086, 0.6948]], "relaxed_in": "r²SCAN", "before_relaxation": {"source": "a calculated one from the Materials Project", "space_group": "Pa-3", "cell": {"a": 9.961}, "sites": [["Mg", "24d", 0.0925, 0.2457, 0.3686], ["W", "8c", 0.3773, 0.3773, 0.3773], ["O", "24d", 0.0436, 0.1929, 0.5622], ["O", "24d", 0.0921, 0.7093, 0.6941]]}}, "values": {"formation_energy_eV_per_atom": -2.709, "energy_above_hull_meV_per_atom": 73, "cohesive_energy_eV_per_atom": 5.72, "band_gap_eV": 4.07, "gap_is_direct": true, "least_direct_gap_eV": 4.07, "density_g_per_cm3": 4.95, "volume_Å3_per_atom": 11.83, "magnetic_order": "none", "formation_energy_with_spin_orbit_eV_per_atom": -2.704, "band_gap_with_spin_orbit_eV": 3.93, "least_direct_gap_with_spin_orbit_eV": 3.95, "dimensions_of_bonding": 3, "is_polar": false, "nearest_neighbours_Å": {"W–O": 1.85, "Mg–O": 1.97}, "neighbours": {"Mg": "5 O at 1.97 to 2.11 Å", "W": "6 O (3 at 1.85 and 3 at 2.02 Å) [WO₆ octahedron, angles 79 to 100°]", "O1": "1 W at 1.85 Å and 2 Mg at 2.04 and 2.11 Å", "O2": "3 Mg (1 at 1.97, 1 at 2.02 and 1 at 2.05 Å) and 1 W at 2.02 Å"}, "shortest_distances_of_other_pairs_Å": {"Mg–Mg": 2.91, "Mg–W": 3.08}, "lowest_mixture_of_other_formulas": [{"formula": "MgWO4", "space_group": "P2/c", "share_of_atoms": 0.6, "formation_energy_eV_per_atom": -2.655, "structure_is_from": "the Materials Project"}, {"formula": "MgO", "space_group": "Fm-3m", "share_of_atoms": 0.4, "formation_energy_eV_per_atom": -2.973, "structure_is_from": "the Materials Project"}], "energy_above_that_mixture_meV_per_atom": 73}, "notes_on_the_results": {"notes": ["Through its 5 O, Mg shares edges with 2 Mg and 1 W, and corners with 4 Mg (Mg–O–Mg 110 to 130°) and 3 W. Through its 6 O, W shares edges with 3 Mg, and corners with 9 Mg.", "Another structure of this formula, one from Alexandria in space group R-3, lies 40 meV per atom below the crystal. That structure has a formation energy of −2.749 eV per atom and 10.9 Å³ per atom, and is listed with 20 atoms in its primitive cell. On its own mesh of k-points, that structure's gap is 3.8 eV in r²SCAN.", "No moments survive from a start with parallel spins.", "The band gap is direct, at a point near k = (0.35, 0, 0). Here k is in the reciprocal axes of the conventional cell.", "Its band edges weren't searched for again with spin–orbit coupling, so its gap with that may be too wide."]}, "run_times": {"relaxation_and_ground_state": ["The learned potential PET-MAD, first guess at the structure, which DFT may not use (80 atoms): 10 s on 4 vCPUs (AMD EPYC).", "r²SCAN single point, 2 runs (80 atoms): 10 s (3×3×3 k-mesh, spin-polarised) and 17 s (54 k-points) on 16 vCPUs.", "r²SCAN single point (80 atoms, 2×2×2 k-mesh): 35 s on 4 vCPUs (Intel Xeon).", "r²SCAN relaxation (80 atoms, 3×3×3 k-mesh, 6 steps): 22 s on 16 vCPUs (Intel Xeon).", "r²SCAN single point with band energies, 3 runs (80 atoms, 3×3×3 k-mesh): from 14 s (bands at 7 k-points) to 32 s (bands at 14 k-points) on 16 vCPUs, summing to 71 s.", "r²SCAN+SOC single point with band energies (80 atoms, 2×2×2 k-mesh, bands at 10 k-points): 54 s on 16 vCPUs (AMD EPYC).", "Together these used 49 vCPU-minutes."]}}